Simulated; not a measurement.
{"formula": "C18H12ClN2O2Rh", "space_group": "P-1", "property": "relaxed structure and formation energy", "method": {"name": "r²SCAN+rVV10", "program": "dft", "known_error": "On molecular and organic crystals with hydrogen in our tests, none with a Hubbard U, it put 14 formation energies 0.1 eV per atom below their measured enthalpies, and made volumes 5% too small, on average. Its competing phases and elements may have used any of our builds. Put on one zero, their energies agreed within 0.13 meV per atom in nine of ten, but about one magnetic run in fifty ended in another state."}, "notes": ["The hull is built from a list of measured and predicted phases of these elements, in the same method. Most of those were relaxed by a learned potential and then loosely by DFT, which in a few left the potential's cell as it was.", "In our tests the cohesive energies of 22 transition metals missed by 0.4 eV per atom on average, and a compound carries its elements' errors in proportion.", "The formation energy leaves out zero-point energy, which matters with so much hydrogen.", "The cohesive energy is relative to free atoms, and not to free molecules.", "An organic compound can lie far above the hull and still keep, since its bonds change only over high barriers.", "The groups are judged by their atoms' distances, and leave out bonds to metals.", "A label such as N1 counts that element's sites, in the structure's order.", "The formation energy is relative to N₂ molecules, H₂ molecules, fcc Rh, graphite, O₂ molecules and Cl₂ molecules.", "Our list of phases has no other structure of this formula, so none was compared.", "In a crystal of molecules, the gap in r²SCAN+rVV10 was typically 35 to 45% narrower than by G₀W₀ in our tests."], "values": {"formation_energy_eV_per_atom": -0.051, "energy_above_hull_meV_per_atom": 297, "cohesive_energy_eV_per_atom": 5.31, "band_gap_eV": 2.11, "gap_is_direct": false, "least_direct_gap_eV": 2.14, "density_g_per_cm3": 1.76, "volume_Å3_per_atom": 11.15, "magnetic_order": "none", "covalent_groups_of_non_metals_per_formula_unit": {"C16H12N2": 1, "CO": 2}, "dimensions_of_bonding": 0, "is_polar": false, "nearest_neighbours_Å": {"H–C": 1.08, "C–O": 1.14, "C–C": 1.22, "N–C": 1.34, "Rh–C": 1.82, "Rh–Cl": 2.39}, "neighbours": {"N1 and N2": "3 C at 1.34 to 1.45 Å", "H1, H2, H3, H4, H5, H6, H7, H8, H9, H10, H11 and H12": "1 C at 1.08 to 1.09 Å", "Rh": "3 C (1 at 1.82, 1 at 1.89 and 1 at 2.06 Å) and 1 Cl at 2.39 Å [RhC₃Cl square, uneven bonds, angles 87 to 95°]", "C1 and C18": "1 O at 1.14 to 1.15 Å and 1 Rh at 1.82 to 1.89 Å (O–C–Rh 178 to 179°)", "C2, C4, C5, C11, C12, C13, C16 and C17": "1 H at 1.08 to 1.09 Å and 2 C at 1.35 to 1.42 Å (C–C–C 119 to 121°)", "C3": "1 H at 1.08 Å, 1 C at 1.35 Å and 1 N at 1.37 Å (C–C–N 119°)", "C6": "2 N at 1.34 and 1.37 Å (105° apart) and 1 Rh at 2.06 Å", "C7 and C8": "2 C at 1.39 to 1.40 Å and 1 N at 1.39 to 1.40 Å", "C9": "3 H at 1.09 Å and 1 N at 1.45 Å", "C10 and C14": "2 C (1 at 1.22 and 1 at 1.39 to 1.41 Å) (177° apart)", "C15": "3 C at 1.41 Å", "O1 and O2": "1 C at 1.14 to 1.15 Å", "Cl": "1 Rh at 2.39 Å"}, "lowest_mixture_of_other_formulas": [{"formula": "C", "share_of_atoms": 0.486}, {"formula": "Rh(NH3)5Cl3", "space_group": "Pnma", "share_of_atoms": 0.222, "formation_energy_eV_per_atom": -0.618}, {"formula": "H2O", "space_group": "R-3", "share_of_atoms": 0.139, "formation_energy_eV_per_atom": -1.067, "structure_is_from": "the Materials Project"}, {"formula": "CH4", "space_group": "I-43m", "share_of_atoms": 0.069, "formation_energy_eV_per_atom": -0.258, "structure_is_from": "the Materials Project"}, {"formula": "NH3·H2O", "space_group": "Pbca", "share_of_atoms": 0.065, "formation_energy_eV_per_atom": -0.675}, {"formula": "Rh", "share_of_atoms": 0.018}], "energy_above_that_mixture_meV_per_atom": 297}, "structure": {"cell": {"a": 6.89, "b": 9.082, "c": 13.867, "alpha": 94.87, "beta": 103.58, "gamma": 105.42}, "sites": [["N", "2i", 0.209, 0.0984, 0.1836], ["N", "2i", 0.2421, 0.2675, 0.0848], ["H", "2i", 0.1566, 0.8127, 0.3194], ["H", "2i", 0.1575, 0.0887, 0.3251], ["H", "2i", 0.189, 0.671, 0.1652], ["H", "2i", 0.1349, 0.4568, 0.0578], ["H", "2i", 0.2428, 0.8106, 0.0208], ["H", "2i", 0.243, 0.3895, 0.9648], ["H", "2i", 0.2861, 0.8112, 0.5671], ["H", "2i", 0.2873, 0.8503, 0.746], ["H", "2i", 0.3047, 0.029, 0.4707], ["H", "2i", 0.3158, 0.2861, 0.5523], ["H", "2i", 0.3173, 0.3266, 0.7312], ["H", "2i", 0.4116, 0.4949, 0.0824], ["Rh", "2i", 0.15, 0.3966, 0.2775], ["C", "2i", 0.0791, 0.5252, 0.3694], ["C", "2i", 0.1786, 0.8718, 0.2566], ["C", "2i", 0.1817, 0.022, 0.2629], ["C", "2i", 0.1977, 0.7922, 0.1684], ["C", "2i", 0.2273, 0.8676, 0.0893], ["C", "2i", 0.2077, 0.2471, 0.1748], ["C", "2i", 0.2378, 0.0249, 0.0975], ["C", "2i", 0.2621, 0.1356, 0.0344], ["C", "2i", 0.2597, 0.4119, 0.045], ["C", "2i", 0.2861, 0.1232, 0.9378], ["C", "2i", 0.2936, 0.9239, 0.6029], ["C", "2i", 0.2944, 0.9452, 0.7032], ["C", "2i", 0.3027, 0.0465, 0.5486], ["C", "2i", 0.2987, 0.1108, 0.8517], ["C", "2i", 0.3038, 0.0911, 0.7505], ["C", "2i", 0.3119, 0.1912, 0.5949], ["C", "2i", 0.3127, 0.2144, 0.6952], ["C", "2i", 0.3999, 0.4061, 0.3621], ["O", "2i", 0.0301, 0.6021, 0.4227], ["O", "2i", 0.4405, 0.5883, 0.5859], ["Cl", "2i", 0.1694, 0.6131, 0.8404]], "relaxed_in": "r²SCAN+rVV10", "before_relaxation": {"source": "a measured one from the Crystallography Open Database", "space_group": "P-1", "cell": {"a": 7.048, "b": 9.257, "c": 14.015, "alpha": 95.01, "beta": 104.31, "gamma": 101.01}, "sites": [["N", "2i", 0.206, 0.0914, 0.1811], ["N", "2i", 0.2549, 0.2573, 0.0872], ["H", "2i", 0.1462, 0.8191, 0.3052], ["H", "2i", 0.1597, 0.0697, 0.3175], ["H", "2i", 0.1679, 0.6863, 0.1585], ["H", "2i", 0.2026, 0.4617, 0.0734], ["H", "2i", 0.2261, 0.8078, 0.0287], ["H", "2i", 0.2408, 0.382, 0.9761], ["H", "2i", 0.2821, 0.8348, 0.5697], ["H", "2i", 0.2886, 0.8602, 0.7367], ["H", "2i", 0.302, 0.0413, 0.4864], ["H", "2i", 0.3319, 0.2766, 0.5719], ["H", "2i", 0.3376, 0.304, 0.7383], ["H", "2i", 0.4253, 0.4499, 0.0717], ["Rh", "2i", 0.1582, 0.3908, 0.2746], ["C", "2i", 0.0872, 0.5228, 0.366], ["C", "2i", 0.1644, 0.8706, 0.2513], ["C", "2i", 0.1743, 0.0175, 0.2593], ["C", "2i", 0.1808, 0.791, 0.1635], ["C", "2i", 0.2143, 0.8614, 0.0871], ["C", "2i", 0.2165, 0.2403, 0.1752], ["C", "2i", 0.2317, 0.0177, 0.096], ["C", "2i", 0.2647, 0.1239, 0.0357], ["C", "2i", 0.2832, 0.3994, 0.0489], ["C", "2i", 0.292, 0.1106, 0.9392], ["C", "2i", 0.2931, 0.9302, 0.6043], ["C", "2i", 0.2967, 0.9451, 0.7032], ["C", "2i", 0.3053, 0.0524, 0.5548], ["C", "2i", 0.307, 0.101, 0.8563], ["C", "2i", 0.3122, 0.0851, 0.7545], ["C", "2i", 0.3225, 0.192, 0.6056], ["C", "2i", 0.3258, 0.2081, 0.7041], ["C", "2i", 0.4044, 0.3985, 0.3598], ["O", "2i", 0.0416, 0.5985, 0.4192], ["O", "2i", 0.4426, 0.5948, 0.5895], ["Cl", "2i", 0.1511, 0.6138, 0.8405]]}}, "measured": ["Measured at 193 K: a = 7.048 Å, b = 9.257 Å, c = 14.015 Å, α = 95.01°, β = 104.31° and γ = 101.01° (Koto et al., Organic & biomolecular chemistry, 2017; COD 7155477). The relaxed volume is 6.7% smaller. In the measured cell, the relaxed fractional coordinates put every atom but H within 0.22 Å of its measured place, and every H within 0.47 Å. A measured place of H is often rough, above all where it was found with X-rays, which hardly see H and put it too near the atom that it is bonded to. One C atom's nearest O in the measured crystal lies at 1.12 Å, and in the relaxed one those two lie 1.15 Å apart. Either the calculation or the measurement may be at fault, since published coordinates are often much less sure than the cell."], "notes_on_the_results": {"notes": ["DFT reaches this structure both by itself and after a learned potential has taken the relaxation's first steps. No distortion of lower symmetry was looked for, except any that an order of spins or orbitals brings, so the crystal may be unstable against one.", "Its volume ends 7% smaller than in the measured structure from which it began. The calculation leaves out thermal and zero-point expansion.", "The strongest bonds, judged by their lengths, form separate RhC₁₈O₂N₂H₁₂Cl groups, and the shortest contact between those is H–H at 2.22 Å. Between atoms other than H it is O–O at 2.98 Å.", "No moments survive from a start with parallel spins.", "The band gap is indirect, from a point near k = (0.28, 0.33, 0.14) to Γ. The least direct gap lies at Γ. Here k is in the reciprocal axes of the conventional cell."]}, "run_times": {"relaxation_and_ground_state": ["The learned potential PET-MAD, first guess at the structure, which DFT may not use (72 atoms): 72 s on 4 vCPUs (AMD EPYC).", "r²SCAN+rVV10 single point, 2 runs (72 atoms, 12 k-points, spin-polarised): 17 s each on 16 vCPUs (AMD EPYC).", "r²SCAN+rVV10 relaxation, 5 runs (72 atoms): from 16 s (12 k-points, 2 steps) to 54 s (12 k-points, 14 steps) on 16 vCPUs, summing to 2.9 min.", "r²SCAN+rVV10 single point with band energies, 2 runs (72 atoms, 18 k-points): 18 s (bands at 22 k-points) and 25 s (bands at 59 k-points) on 16 vCPUs (AMD EPYC).", "Together these used 72 vCPU-minutes."]}}